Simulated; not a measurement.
{"formula": "BaSr8Ca3", "space_group": "P-31m", "property": "Bader charges", "method": {"name": "r²SCAN, with Bader's analysis of the density", "program": "our DFT code", "known_error": "In our tests on over 100 crystals, our DFT code's and VASP's mean charges of an element differed by 0.01 e in the median, and by about 0.3 e at most, in perchlorates, where our DFT code's match a calculation with all the electrons."}, "notes": ["A Bader charge is not an oxidation state: in a salt it's usually smaller, and in an alloy it also counts how the atoms share the space.", "Our own script averages the atoms' charges, and gives any maximum of the density on a bond between two like atoms of a non-metal or metalloid to those atoms.", "Electrons between the atoms, as in an electride, count as an atom's unless the density has a maximum there."], "caution": "Some of these results are doubtful; see the notes after them.", "structure": {"cell": {"a": 7.359, "c": 13.856}, "sites": [["Ba", "1a", 0, 0, 0], ["Sr", "2c", "1/3", "2/3", 0], ["Sr", "6k", 0.3356, 0, 0.2608], ["Ca", "1b", 0, 0, 0.5], ["Ca", "2d", "1/3", "2/3", 0.5]], "relaxed_in": "r²SCAN", "starting_structure": "a calculated one from the Alexandria database"}, "values": {"mean_charges_e": {"Ba": 0.28, "Sr": null, "Ca": -0.21}, "mean_basin_volumes_Å3": {"Ba": 54.1, "Sr": 49.4, "Ca": 54.4}, "electrons_outside_the_atoms_per_formula_unit": null}, "ground_state": {"method": "r²SCAN", "program": "our DFT code", "energy_above_hull_meV_per_atom": 21, "magnetic_order": "ferromagnetic"}, "notes_on_the_results": {"notes": ["The density has maxima away from the nuclei, whose 1.73 electrons per formula unit belong to no atom.", "Some are so faint that a small change of the density could remove them. Sr has +0.26 e with them and about +0.08 without, so its charge is not settled.", "The basins leave out 6% of the cell, where the density is under 0.001 electrons per bohr³ or belongs to no atom.", "The remaining notes are on the crystal's structure and ground state.", "DFT often gives a metal weak moments that the real one lacks, so this one's may not be real."]}, "run_times": {"this_property": ["Our DFT code, r²SCAN single point with Bader charges, 2 runs (12 atoms, 196 k-points, spin-polarised): 2.6 to 11 min each on 16 vCPUs (AMD EPYC)."]}}